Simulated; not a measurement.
{"formula": "AgCoScF6", "space_group": "P-31c", "property": "magnetic ordering temperature, exchange couplings and magnons", "method": {"name": "r²SCAN+U (U = 2.3 eV on Co) fit to collinear orders' energies, with a classical Monte Carlo", "program": "The DFT code and UppASD 6.0.2", "known_error": "On oxides and fluorides with a U it was mostly too low, and came within a quarter of the measured ordering temperature for 7 of 9 in our first test but only 1 of 11 in a second, where it gave 0.1 to 2 times the measured one, and it was far too high for a ferromagnetic iodide."}, "notes": ["These values belong to the calculated collinear order, which may well not be the real one, and another order would have others.", "The couplings are from the energies of collinear orders, with the relaxed crystal held. 10 runs were made, in cells of up to 36 atoms. The k-meshes have 20 to 48 points.", "The model leaves out anisotropy, which can hold a collinear order against a small gain.", "The Curie–Weiss temperature is much rougher than an ordering temperature, and can have the wrong sign where couplings compete.", "A coupling's neighbours are the number of such pairs that an atom of its first site has, on average.", "With the same couplings, quantum spins S would have mean-field and Curie–Weiss temperatures (S + 1)/S times as large as these classical ones.", "With a U the couplings and magnons may still be too strong. Classical spins order too low, which can hide that in the temperature.", "The remaining notes are on the crystal's structure and ground state.", "In our tests on five chlorides and bromides, the gap in r²SCAN with a U was up to 1.5 eV too narrow. We have tested no fluoride, whose gap may be several eV too narrow.", "r²SCAN+U can choose the wrong magnetic order, or give one to a crystal that really has none."], "caution": "Some of these results are doubtful; see the notes after them.", "structure": {"cell": {"a": 5.462, "c": 10.009}, "sites": [["Ag", "2b", 0, 0, 0], ["Co", "2c", "1/3", "2/3", 0.25], ["Sc", "2d", "2/3", "1/3", 0.25], ["F", "12i", 0.0033, 0.3685, 0.6434]], "relaxed_in": "r²SCAN+U (U = 2.3 eV on Co)", "starting_structure": "a calculated one from the Alexandria database"}, "values": {"curie_temperature_K": null, "mean_field_temperature_K": null, "curie_weiss_temperature_K": -0.46, "model_keeps_the_order": false, "magnon_bandwidth_meV": null, "mean_spins_with_what_they_induce_μB": {"Co": 3.0}, "chief_couplings": [{"pair": "Co–Co", "distance_Å": 5.46, "neighbours": 6, "J_meV": -0.02}, {"pair": "Co–Co", "distance_Å": 5.92, "neighbours": 6, "J_meV": 0.0}, {"pair": "Co–Co", "distance_Å": 8.05, "neighbours": 6, "J_meV": 0.0}]}, "ground_state": {"method": "r²SCAN+U", "program": "dft", "energy_above_hull_meV_per_atom": 54, "magnetic_order": "ferromagnetic", "kind_of_order_is_decided_in_this_method": false}, "notes_on_the_results": {"notes": ["They are fitted to E = −Σ J e·e over pairs of unit vectors, so a positive J favours parallel spins. There are 3 couplings, out to 8.1 Å, which take in those of longer bonds. The fit misses the energies by 0.00 meV per spin, where those energies span 0.08 meV per spin. One of the orders lies 0.08 meV per spin below the calculated order.", "All of one atom's couplings add up to: Co −0.12 meV.", "Cooled in UppASD, the model ends in a spiral with a period of about 7.5 Å, 0.08 meV per spin below this order. In that state the Co–Co pairs at 5.46 Å that are parallel in this order have a mean cosine of −0.48, and the Co–Co pairs at 5.92 Å that are parallel in this order have a mean cosine of −0.10.", "In a classical Monte Carlo (UppASD) the cooled state orders at 0.06 K, against 0.19 K in mean field. Since that state isn't the collinear order that was calculated, neither of its temperatures is given as a value.", "The remaining notes are on the crystal's structure and ground state.", "The magnetic order is undecided, since the lowest states are too close to rank with confidence.", "The gap depends on the order: in r²SCAN+U and on the same k-points, another state, with opposed spins and no net moment, has a gap that is 0.09 eV wider."]}, "run_times": {"this_property": ["r²SCAN+U single point, 2 runs (18 atoms, 48 k-points, spin-polarised): 19 to 24 s each on 4 vCPUs (AMD EPYC).", "r²SCAN+U single point, 8 runs (36 atoms, spin-polarised): from 15 s to 28 s (both of those: 20 k-points) on 16 vCPUs (AMD EPYC), summing to 2.5 min.", "UppASD, classical Heisenberg Monte Carlo temperature scan with the model's ground state (2 spins and 18 couplings per cell, supercells of some thousands of spins): 33 s on 16 vCPUs (AMD EPYC).", "Together these used 51 vCPU-minutes."]}}